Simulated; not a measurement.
{"material": "Au(001) on TaSi₂(11−21) (C40 structure)", "family": "metal films on silicides and a germanide", "design": {"metal": "Au(001)", "substrate": "TaSi2(11-21)"}, "interface": "Au(001) on TaSi₂(11−21) (C40 structure)", "metal_structure": "fcc", "model": "A clean film on a clean face, at 0 K. It is strained to a common cell with at least six of its atoms to a layer, and never to a smaller one or a multiple of that, even where the two lattices match, so it usually meets the face at many different sites. The work of adhesion is the work to part them, or twice the metal's surface energy if that is less. The contact angle follows from it by the Young–Dupré equation.", "method": "r²SCAN+rVV10 with PAW at 450 eV, in the DFT code. The learned potential PET-MAD searched for the face's reconstruction and the film's placing, and DFT relaxed the lowest that it found, with the ceramic's lower half held and the film's outer layers rigid. There is no dipole correction. Each material's crystal and surface energy, and an insulator's band edges, were calculated once beforehand, and aren't among this design's timed runs.", "check_against_measurements": {"summary": "No measurement of wetting was found for these crystals, so the values are unchecked. On insulating oxides and halides, the same method's changes were 0.73 J/m² off, against 0.84 for predicting none.", "properties": {}}, "caution": "Some of these results are doubtful; see the notes after them.", "work_of_adhesion_J_per_m2": 2.79, "work_to_part_J_per_m2": 2.87, "work_to_part_before_sides_relax_J_per_m2": 3.23, "work_to_part_by_PET_MAD_J_per_m2": 2.36, "given_back_as_sides_relax_J_per_m2": {"film": 0.29, "ceramic": 0.07}, "contact_angle_degrees": 0, "metal_surface_energy_J_per_m2": 1.39, "ceramic_surface_energy_mean_of_both_faces_J_per_m2": 2.35, "first_layer_above_highest_ceramic_atom_angstrom": 1.9, "first_layer_to_nearest_ceramic_atom": {"Au–Si": {"least_angstrom": 2.42, "mean_angstrom": 2.59, "film_atoms": 14, "film_atoms_near_the_least": 13, "near_means_within_angstrom": 0.35}, "Au–Ta": {"least_angstrom": 2.77, "mean_angstrom": 2.98, "film_atoms": 14, "film_atoms_near_the_least": 11, "near_means_within_angstrom": 0.35}}, "in_the_top_angstrom_of_a_cell_of_the_bare_face": "6 Si and 3 Ta", "area_angstrom2": 115.2, "film_principal_strains": [0.0511, -0.0689], "angle_as_laid_between_film_shortest_in_plane_bond_and_face_shortest_repeat_degrees": 19.5, "k_mesh": [3, 2, 1], "crystals": ["TaSi₂ is indexed in P6422, with a = 4.767 Å, c = 6.556 Å, as DFT relaxed it. It started from the Crystallography Open Database's entry 1532207, which PET-MAD relaxed first."], "structure_relaxed_by_PET_MAD": {"cell_angstrom": [[8.105, 0.0, 0.0], [-0.304, 14.21, 0.0], [0.0, 0.0, 26.94]], "elements": ["Si", "Si", "Ta", "Ta", "Si", "Si", "Ta", "Ta", "Si", "Si", "Si", "Si", "Si", "Si", "Ta", "Ta", "Si", "Si", "Si", "Si", "Ta", "Ta", "Si", "Si", "Ta", "Ta", "Si", "Si", "Si", "Si", "Si", "Si", "Ta", "Ta", "Si", "Si", "Si", "Si", "Ta", "Ta", "Si", "Si", "Ta", "Ta", "Si", "Si", "Si", "Si", "Si", "Si", "Ta", "Ta", "Si", "Si", "Si", "Si", "Ta", "Ta", "Si", "Si", "Ta", "Ta", "Si", "Si", "Si", "Si", "Si", "Si", "Ta", "Ta", "Si", "Si", "Au", "Au", "Au", "Au", "Au", "Au", "Au", "Au", "Au", "Au", "Au", "Au", "Au", "Au", "Au", "Au", "Au", "Au", "Au", "Au", "Au", "Au", "Au", "Au", "Au", "Au", "Au", "Au", "Au", "Au", "Au", "Au", "Au", "Au", "Au", "Au", "Au", "Au", "Au", "Au", "Au", "Au", "Au", "Au", "Au", "Au", "Au", "Au", "Au", "Au", "Au", "Au", "Au", "Au", "Au", "Au"], "positions_angstrom": [[6.675, 4.74, 5.5], [2.47, 11.846, 5.5], [0.03, 2.428, 5.718], [3.931, 9.533, 5.718], [1.453, 0.162, 5.658], [5.353, 7.267, 5.658], [1.06, 5.326, 5.982], [4.961, 12.43, 5.982], [3.996, 0.518, 5.812], [7.897, 7.623, 5.812], [2.499, 3.129, 5.872], [6.399, 10.234, 5.872], [5.675, 2.537, 6.167], [1.47, 9.642, 6.167], [4.274, 4.926, 6.389], [0.069, 12.031, 6.389], [7.098, 0.098, 6.205], [2.894, 7.203, 6.205], [1.434, 1.582, 7.733], [5.334, 8.687, 7.733], [6.715, 6.362, 7.795], [2.51, 13.466, 7.795], [-0.016, 4.035, 7.862], [3.884, 11.14, 7.862], [3.928, 2.273, 8.046], [7.829, 9.378, 8.046], [1.133, 6.946, 8.087], [5.033, 14.051, 8.087], [2.431, 4.708, 8.165], [6.332, 11.813, 8.165], [4.202, 6.522, 8.469], [-0.003, 13.627, 8.469], [7.039, 1.767, 8.523], [2.834, 8.872, 8.523], [5.671, 4.117, 8.577], [1.466, 11.222, 8.577], [-0.003, 5.574, 9.958], [3.904, 12.681, 9.961], [1.403, 3.223, 10.038], [5.31, 10.333, 10.078], [2.819, 0.928, 10.055], [6.717, 8.021, 10.056], [2.474, 6.227, 10.428], [6.37, 13.326, 10.446], [3.909, 3.797, 10.384], [7.824, 10.908, 10.411], [5.241, 1.567, 10.337], [1.036, 8.671, 10.35], [7.003, 3.382, 10.675], [2.794, 10.5, 10.675], [5.612, 5.724, 10.751], [1.424, 12.839, 10.75], [0.366, 0.964, 10.773], [4.257, 8.065, 10.774], [2.834, 2.414, 12.252], [6.754, 9.488, 12.274], [4.204, 0.114, 12.178], [0.0, 7.202, 12.214], [1.387, 4.858, 12.271], [5.27, 12.002, 12.35], [5.292, 3.048, 12.549], [1.123, 10.155, 12.586], [3.861, 5.284, 12.701], [-0.32, 12.478, 12.658], [6.684, 0.764, 12.563], [2.466, 7.871, 12.567], [1.695, 0.315, 12.825], [5.548, 7.381, 12.827], [0.351, 2.597, 12.885], [4.224, 9.718, 12.879], [7.084, 4.928, 12.848], [2.894, 12.041, 12.909], [5.167, 11.989, 14.951], [8.004, 11.459, 14.837], [7.813, 14.314, 14.625], [4.977, 15.382, 14.686], [10.812, 13.732, 14.839], [9.317, 16.63, 15.434], [6.477, 17.832, 14.911], [6.466, 20.789, 14.915], [11.76, 18.357, 14.949], [9.053, 19.362, 14.758], [8.843, 22.348, 14.781], [6.134, 9.339, 14.874], [11.613, 21.387, 14.583], [10.703, 10.548, 15.034], [4.742, 10.262, 17.2], [8.785, 10.182, 17.19], [7.117, 12.4, 17.257], [4.94, 13.992, 17.066], [10.935, 12.222, 17.259], [9.325, 14.427, 17.223], [6.99, 15.911, 16.955], [5.868, 18.422, 17.426], [11.702, 16.371, 17.102], [10.03, 18.527, 17.321], [8.168, 20.488, 17.193], [6.317, 22.466, 17.325], [12.295, 20.496, 17.099], [10.427, 22.455, 17.127], [5.072, 12.335, 19.39], [9.125, 12.335, 19.39], [7.344, 14.365, 19.39], [5.564, 16.395, 19.39], [11.397, 14.365, 19.39], [9.617, 16.395, 19.39], [7.837, 18.425, 19.39], [6.056, 20.455, 19.39], [11.889, 18.425, 19.39], [10.109, 20.455, 19.39], [8.329, 22.485, 19.39], [6.852, 10.305, 19.39], [12.381, 22.485, 19.39], [10.905, 10.305, 19.39], [4.826, 10.305, 21.44], [8.879, 10.305, 21.44], [7.098, 12.335, 21.44], [5.318, 14.365, 21.44], [11.151, 12.335, 21.44], [9.371, 14.365, 21.44], [7.59, 16.395, 21.44], [5.81, 18.425, 21.44], [11.643, 16.395, 21.44], [9.863, 18.425, 21.44], [8.083, 20.455, 21.44], [6.302, 22.485, 21.44], [12.135, 20.455, 21.44], [10.355, 22.485, 21.44]]}, "structure_relaxed_by_DFT": {"cell_angstrom": [[8.105, 0.0, 0.0], [-0.304, 14.21, 0.0], [0.0, 0.0, 26.94]], "elements": ["Si", "Si", "Ta", "Ta", "Si", "Si", "Ta", "Ta", "Si", "Si", "Si", "Si", "Si", "Si", "Ta", "Ta", "Si", "Si", "Si", "Si", "Ta", "Ta", "Si", "Si", "Ta", "Ta", "Si", "Si", "Si", "Si", "Si", "Si", "Ta", "Ta", "Si", "Si", "Si", "Si", "Ta", "Ta", "Si", "Si", "Ta", "Ta", "Si", "Si", "Si", "Si", "Si", "Si", "Ta", "Ta", "Si", "Si", "Si", "Si", "Ta", "Ta", "Si", "Si", "Ta", "Ta", "Si", "Si", "Si", "Si", "Si", "Si", "Ta", "Ta", "Si", "Si", "Au", "Au", "Au", "Au", "Au", "Au", "Au", "Au", "Au", "Au", "Au", "Au", "Au", "Au", "Au", "Au", "Au", "Au", "Au", "Au", "Au", "Au", "Au", "Au", "Au", "Au", "Au", "Au", "Au", "Au", "Au", "Au", "Au", "Au", "Au", "Au", "Au", "Au", "Au", "Au", "Au", "Au", "Au", "Au", "Au", "Au", "Au", "Au", "Au", "Au", "Au", "Au", "Au", "Au", "Au", "Au"], "positions_angstrom": [[6.675, 4.74, 5.5], [2.47, 11.846, 5.5], [0.03, 2.428, 5.718], [3.931, 9.533, 5.718], [1.453, 0.162, 5.658], [5.353, 7.267, 5.658], [1.06, 5.326, 5.982], [4.961, 12.43, 5.982], [3.996, 0.518, 5.812], [7.897, 7.623, 5.812], [2.499, 3.129, 5.872], [6.399, 10.234, 5.872], [5.675, 2.537, 6.167], [1.47, 9.642, 6.167], [4.274, 4.926, 6.389], [0.069, 12.031, 6.389], [7.098, 0.098, 6.205], [2.894, 7.203, 6.205], [1.434, 1.582, 7.733], [5.334, 8.687, 7.733], [6.715, 6.362, 7.795], [2.51, 13.466, 7.795], [-0.016, 4.035, 7.862], [3.884, 11.14, 7.862], [3.928, 2.273, 8.046], [7.829, 9.378, 8.046], [1.133, 6.946, 8.087], [5.033, 14.051, 8.087], [2.431, 4.708, 8.165], [6.332, 11.813, 8.165], [4.202, 6.522, 8.469], [-0.003, 13.627, 8.469], [7.039, 1.767, 8.523], [2.834, 8.872, 8.523], [5.671, 4.117, 8.577], [1.466, 11.222, 8.577], [0.002, 5.572, 9.968], [3.91, 12.674, 9.973], [1.417, 3.228, 10.04], [5.322, 10.335, 10.082], [2.834, 0.912, 10.053], [6.726, 7.999, 10.049], [2.466, 6.208, 10.474], [6.361, 13.313, 10.495], [3.925, 3.797, 10.408], [7.837, 10.915, 10.432], [5.247, 1.576, 10.36], [1.034, 8.68, 10.37], [7.023, 3.386, 10.678], [2.813, 10.488, 10.696], [5.626, 5.729, 10.79], [1.447, 12.842, 10.782], [0.376, 0.963, 10.79], [4.267, 8.066, 10.814], [2.852, 2.396, 12.248], [6.76, 9.459, 12.241], [4.204, 0.083, 12.149], [-0.01, 7.18, 12.17], [1.396, 4.84, 12.347], [5.268, 11.97, 12.409], [5.337, 3.054, 12.574], [1.15, 10.164, 12.617], [3.894, 5.314, 12.729], [-0.299, 12.52, 12.666], [6.696, 0.739, 12.614], [2.444, 7.873, 12.586], [1.718, 0.325, 12.859], [5.564, 7.388, 12.904], [0.348, 2.598, 12.899], [4.22, 9.707, 12.919], [7.101, 4.951, 12.901], [2.897, 12.046, 12.98], [5.269, 11.984, 14.946], [8.108, 11.545, 14.861], [7.82, 14.346, 14.664], [4.946, 15.385, 14.666], [10.808, 13.698, 14.86], [9.24, 16.698, 15.478], [6.53, 17.789, 14.918], [6.422, 20.711, 14.972], [11.771, 18.258, 14.938], [9.158, 19.47, 14.8], [8.754, 22.382, 14.792], [6.362, 9.357, 14.794], [11.513, 21.358, 14.597], [10.748, 10.465, 15.08], [4.749, 10.272, 17.118], [8.732, 10.142, 17.15], [7.123, 12.433, 17.244], [4.861, 13.92, 16.977], [10.876, 12.191, 17.226], [9.334, 14.467, 17.194], [6.889, 15.828, 16.897], [5.852, 18.401, 17.392], [11.704, 16.358, 17.063], [10.052, 18.553, 17.298], [8.149, 20.492, 17.205], [6.271, 22.456, 17.277], [12.304, 20.488, 17.06], [10.442, 22.47, 17.088], [5.074, 12.346, 19.305], [9.127, 12.346, 19.305], [7.347, 14.376, 19.305], [5.566, 16.406, 19.305], [11.399, 14.376, 19.305], [9.619, 16.406, 19.305], [7.839, 18.436, 19.305], [6.058, 20.466, 19.305], [11.891, 18.436, 19.305], [10.111, 20.466, 19.305], [8.331, 22.496, 19.305], [6.855, 10.316, 19.305], [12.384, 22.496, 19.305], [10.907, 10.316, 19.305], [4.828, 10.316, 21.355], [8.881, 10.316, 21.355], [7.101, 12.346, 21.355], [5.32, 14.376, 21.355], [11.153, 12.346, 21.355], [9.373, 14.376, 21.355], [7.593, 16.406, 21.355], [5.812, 18.436, 21.355], [11.645, 16.406, 21.355], [9.865, 18.436, 21.355], [8.085, 20.466, 21.355], [6.304, 22.496, 21.355], [12.137, 20.466, 21.355], [10.357, 22.496, 21.355]]}, "work_of_adhesion_is_capped": "The calculated work to part is larger than the metal's own work of cohesion, so the work of adhesion is the latter. The work to part is the interface's, and a margin of under about 0.1 J/m² doesn't settle which would break first.", "notes_on_the_results": {"warnings": ["The first layer's atoms have moved sideways against one another by 0.7 Å in rms, so that layer has turned or rearranged under the rest of the film, and the results are for that structure. In PET-MAD this placing takes 2.36 J/m² to part, against a median of 2.26 for all 16.", "Relaxed from where they part, the two sides would give 2.95 J/m². The work to part is less, since a side lies lower when it's relaxed as it was first made."]}, "run_times": ["search of a film's placings with PET-MAD (128 atoms): 133 s on 16 vCPUs (AMD EPYC).", "r²SCAN+rVV10 relaxation of a slab, 5 runs (56 to 128 atoms): 74 to 1,112 s each on 16 vCPUs (AMD EPYC, Intel Xeon)."]}